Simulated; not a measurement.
{"formula": "Y6Co2In", "space_group": "Immm", "property": "plasma frequency and Fermi velocity", "method": {"name": "r²SCAN", "program": "The DFT code and BoltzTraP2 26.3.1", "known_error": "In our tests on 28 metals, its plasma frequencies missed the measured ones by 13% in the median and were mostly too high, most of all in the magnets Fe and FeSn, at 1.7 and 2.6 times the measured."}, "notes": ["BoltzTraP2 interpolated the bands from 591 irreducible k-points. The sums over the Fermi surface are at 300 K, without spin–orbit coupling. The plasma frequency is Drude's, unscreened. All electrons are taken to have one mean free path λ, which isn't calculated. Correlations that make electrons heavier are left out.", "These are the figures of the magnetic order that is given, and can change much with that order.", "The remaining notes are on the crystal's structure and ground state.", "r²SCAN puts the magnetic metals Cr, Fe and Co too low in energy beside many of their compounds, so one that has been made can seem unstable, most of all where that element is among its competing phases.", "r²SCAN can give a metal moments that are too large, or that the real one lacks, and can choose the wrong order."], "values": {"plasma_frequency_eV": 1.53, "rms_fermi_velocity_1e5_m_per_s": 1.84, "resistivity_times_mean_free_path_1e-16_ohm_m2": 42.0, "lowest_plasma_frequency_eV": 1.28, "highest_plasma_frequency_eV": 1.74, "resistivity_times_mean_free_path_along_best_axis_1e-16_ohm_m2": 34.3, "resistivity_times_mean_free_path_along_worst_axis_1e-16_ohm_m2": 56.1, "spin_polarisation_of_current_percent": 21}, "structure": {"cell": {"a": 9.554, "b": 9.715, "c": 10.022}, "sites": [["Y", "8l", 0, 0.2869, 0.2276], ["Y", "8m", 0.2012, 0, 0.1827], ["Y", "8n", 0.2897, 0.3142, 0], ["Co", "4g", 0, 0.1148, 0], ["Co", "4i", 0, 0, 0.3922], ["In", "2b", 0, 0.5, 0.5], ["In", "2d", 0.5, 0, 0.5]], "relaxed_in": "r²SCAN", "starting_structure": "a calculated one from the Materials Project"}, "ground_state": {"method": "r²SCAN", "program": "dft", "energy_above_hull_meV_per_atom": 13, "magnetic_order": "ferrimagnetic"}, "notes_on_the_results": {"notes": ["The plasma frequency is 1.74 eV along a, 1.53 along c and 1.28 along b, with a root mean square of 1.53.", "The resistivity times λ is 34.3 × 10⁻¹⁶ Ω m² along a, 40.9 along c and 56.1 along b, with a harmonic mean of 42.0.", "The mean plasma frequency is 1.19 eV for the majority spin and 0.96 eV for the minority spin, which add in squares. In these sums the two spins have 0.36 and 0.32 states per eV and atom, with root-mean-square velocities of 1.98 and 1.67 × 10⁵ m/s. With one relaxation time, the current's spin polarisation is 21%, in favour of the majority spin."]}, "run_times": {"this_property": ["r²SCAN single point with band energies, 8 runs (18 atoms, 192 k-points, spin-polarised): from 44 s (bands at 38 k-points) to 2.9 min (bands at 320 k-points) on 16 vCPUs (AMD EPYC), summing to 16 min.", "BoltzTraP2, band interpolation and Boltzmann transport, 4 runs (18 atoms): from 3 s (19 bands, 38 irreducible k-points) to 6 s (20 bands, 591 irreducible k-points) on 4 vCPUs (AMD EPYC), summing to 17 s.", "Together these used 4.3 vCPU-hours."]}}